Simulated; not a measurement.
{"formula": "CsGd2CuS4", "space_group": "Cmcm", "property": "effective masses", "method": {"name": "r²SCAN+rVV10 without spin–orbit coupling or phonons, as the bare bands' conductivity masses, averaged over each edge's carriers at 300 K", "program": "The DFT code and BoltzTraP2 26.3.1", "known_error": "We have no test on magnets, whose masses depend strongly on the functional."}, "notes": ["A carrier's mass is the harmonic mean over directions.", "The distance to the next band is the least at one k-point, among the states within 0.1 eV of the edge.", "Spin–orbit coupling on its heavy atoms can change the masses markedly.", "The moments are held in their order, which a real crystal may have lost at 300 K. Another order, even of nearly the same energy, can halve or double a heavy mass.", "Coordinates of k are in the reciprocal axes of the conventional cell.", "The remaining notes are on the crystal's structure and ground state.", "The gap in r²SCAN+rVV10 is typically 20 to 30% too narrow, by our tests.", "r²SCAN+rVV10 can choose the wrong magnetic order, or give one to a crystal that really has none."], "values": {"electron_mass_mₑ": 0.75, "electron_masses_by_direction_mₑ": {"along a": 0.37, "along b": 1.2, "along c": 2.2}, "electron_density_of_states_mass_mₑ": 0.96, "effective_density_of_conduction_states_at_300_K_per_cm3": 2.3e+19, "conduction_bottom_at": "zone-boundary point k = (0, 1, 0)", "distance_to_the_next_conduction_band_of_its_spin_eV": 0.0, "hole_mass_mₑ": 2.3, "hole_masses_by_direction_mₑ": {"along a": 1.1, "along c": 3.6, "along b": 7.4}, "hole_density_of_states_mass_mₑ": 4.0, "effective_density_of_valence_states_at_300_K_per_cm3": 2e+20, "valence_top_at": "near k = (0, 1, 0.39)", "distance_to_the_next_valence_band_of_its_spin_eV": 0.0}, "structure": {"cell": {"a": 4.013, "b": 14.076, "c": 13.833}, "sites": [["Cs", "4c", 0, 0.1043, 0.25], ["Gd", "8f", 0, 0.3658, 0.0603], ["Cu", "4c", 0, 0.8308, 0.25], ["S", "4a", 0, 0, 0], ["S", "4c", 0, 0.4163, 0.25], ["S", "8f", 0, 0.2572, 0.6077]], "relaxed_in": "r²SCAN+rVV10", "starting_structure": "a calculated one, made by putting other elements into a structure from the Materials Project or the Crystallography Open Database and relaxing it with the learned potential PET-OMat"}, "ground_state": {"method": "r²SCAN+rVV10", "program": "dft", "energy_above_hull_meV_per_atom": 0, "magnetic_order": "antiferromagnetic"}, "run_times": {"this_property": ["r²SCAN+rVV10 single point with band energies, 7 runs (16 atoms, 96 k-points, spin-polarised): from 24 s (bands at 1 k-point) to 4.1 min (bands at 320 k-points) on 16 vCPUs (Intel Xeon), summing to 12 min.", "BoltzTraP2, band interpolation and Boltzmann transport (16 atoms, 14 bands, 411 irreducible k-points): 22 s on 4 vCPUs (Intel Xeon).", "Together these used 3.1 vCPU-hours."]}}